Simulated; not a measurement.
{"property": "cleavage", "host": "Rh", "host_structure": "fcc", "plane": "(3 1 0)", "series": ["The cleavage of fcc Rh", "The cleavage of fcc crystals on (3 1 0)"], "definition": "The work of separation is the energy to part the crystal at a cut, per unit area, and so is the sum of the two new faces' energies. The rigid one moves the two sides apart with no atom relaxed, and the traction is its slope with the opening. The cut is the one with the lowest relaxed work that was found in the plane's own cell, and the lowest work also counts any wider cell that was searched. Griffith's toughness is the stress intensity at which a sharp mode-I crack on this plane releases the lowest work, by anisotropic elasticity in plane strain. It is given as a range over the directions of the crack's front. It leaves out lattice trapping and plastic flow, so a ductile metal's real toughness is far higher. The z axis is the plane's normal, so a slab's upper face is (3 1 0).", "method": "r²SCAN in VASP 6.6.1 (a patched build), on 26 atoms that are 15.6 Å thick, in a cell of 3.80 × 6.01 Å, with about 12.5 Å of vacuum once they're apart. The learned potential PET-MAD ranked 1 cut of the plane's own cell, and searched the lowest for other forms, in 32 relaxations from shakes and bursts of heat. It searched 3 doubled cells likewise, for reconstructions and stepped cuts, in 165 more. r²SCAN then relaxed the starts that are listed, and every value and structure here is DFT's. No atom was added or removed, and a reconstruction of a longer period would be missed. Proposed forms in which a layer peels off, or a whole dense plane of a clean face slides onto other sites, were left out, since in a metastable crystal they begin another phase. The slab's middle, with 6 of its atoms, was held as in the crystal. The rest was relaxed on 50 k-points, and the energy is on 128 k-points, with Methfessel–Paxton smearing of 0.16 eV and, where its faces differ, a dipole correction. A relaxation had that only if the slab has a gap and its two vacuum levels differ by over 1 eV. The closed cell has the same points in the plane, and its cut was opened by lengthening its third vector, with fewer points along that as it opens, which can move the curve's tail by up to 3% of the work. All values are from plane waves to 600 eV and the PAW dataset Rh_sv_GW. Stresses were corrected for the basis's Pulay stress. Moments, parallel on each face, were tried on any d elements among the atoms that lose bonds. A magnetic state is given if it's over 4 meV lower, so where moments are just setting in, a traction can be too high by a few per cent of the peak. PBEsol, RPBE and r²SCAN+rVV10 repeated the key energies, and the traction at r²SCAN's peak, as single points on its structures, strained to their own lattices, but for r²SCAN+rVV10, which is on r²SCAN's. The other functionals had the starting moments of r²SCAN's magnetic states, and tried no others. Bader's charges are from critic2. Neighbours are listed out to 3.28 Å, or to 1.22 times the nearest one's distance if that is more, and gaps are those on the k-mesh. There is no spin–orbit coupling, zero-point motion or temperature.", "known_errors": "The main method missed its check against published measurements, most of them taken from abstracts or at second hand: Griffith's toughness was off by 64% (1.3 MPa√m) at the median of 12 measured planes of metallic crystals, and too low in 9, as plastic flow adds to the real one, and the order was right in 60% of the pairs whose measurements differ by over 30%. The plane of lowest toughness was one that is seen to cleave most readily in 36 of 47 crystals. In a sample of planes, a finer k-mesh or a thicker slab moved the work by under 1%, but by 3% where a face reconstructs deeply. Single points in a second code, our DFT code, on the same structures gave most works within 2%, and all within about 4%. With dispersion a slab still attracts its images: twice the vacuum raised such functionals' works by up to 0.013 J/m², which is 3% of a layered crystal's. A harder search of the wider cells was then added wherever a wider form competes, except in metallic elements, but such a plane may have a still lower one. The traction is that of the cut of the lowest rigid work, and on the learned potential another cut's peak is over 10% lower in 4% of planes.", "doubts": ["Some of these results are doubtful; see the notes after them."], "rigid_work_of_separation_J_per_m2": {"r2SCAN": 5.8, "PBEsol": 6.31, "RPBE": 4.75, "r2SCAN+rVV10": 6.64}, "relaxed_work_of_separation_J_per_m2": {"r2SCAN": 5.62, "PBEsol": 6.09, "RPBE": 4.58, "r2SCAN+rVV10": 6.43}, "agreement_on_the_lowest_work": "The methods span 1.85 J/m², or 33% of their mean size.", "peak_traction_GPa": {"r2SCAN": 34.2, "PBEsol": 37.3, "RPBE": 29.4, "r2SCAN+rVV10": 36.8}, "agreement_on_the_traction": "The methods span 7.9 GPa, or 23% of their mean size.", "opening_at_the_peak_r2SCAN_ang": 0.55, "Griffith_toughness_r2SCAN_MPa_sqrt_m": [1.54, 1.57], "stiffness_along_the_normal_r2SCAN_GPa": 476, "cut": {"bonds_broken_in_the_cell": "14 Rh–Rh of 2.69 Å", "outermost_atoms": "1 Rh on both faces", "gap_between_its_atomic_planes_ang": 0.6, "bonds_broken_per_nm2": 61.3, "rigid_work_per_broken_bond_r2SCAN_eV": 0.59}, "perfect_crystal_r2SCAN": {"space_group": "Fm-3m (225)", "conventional_cell_to_which_the_indices_refer": {"a_ang": 3.8}, "atoms": [{"element": "Rh", "neighbours_ang": "12 Rh at 2.687", "bader_charge_e": 0.0}]}, "rigid_opening_r2SCAN": {"columns": ["opening_ang", "energy_J_per_m2", "traction_GPa", "largest_moment_muB"], "rows": ["0 | 0.0 | -0.02 | –", "0.15 | 0.153 | 19.8 | –", "0.3 | 0.535 | 29.9 | –", "0.45 | 1.018 | 33.7 | –", "0.55 | 1.359 | 34.2 | –", "0.6 | 1.53 | 34.1 | –", "0.8 | 2.196 | 32.1 | –", "1.05 | 2.951 | 28.1 | –", "1.4 | 3.825 | 21.9 | –", "1.9 | 4.699 | 13.5 | 0.72", "2.6 | 5.353 | 6.06 | 0.91", "3.6 | 5.691 | 1.64 | 0.96", "apart | 5.8 | – | 0.96"]}, "starts_on_the_coarser_mesh_r2SCAN": [{"start": "the rigid cut", "work_J_per_m2": 5.62, "ended": "as the one given"}, {"start": "a shake of the best", "work_J_per_m2": 5.62}], "relaxed_slab_r2SCAN": {"work_function_eV": 4.72, "outermost_atoms_of_either_face": [{"element": "Rh", "depth_ang": 0.0, "moved_outwards_ang": -0.15, "moved_sideways_ang": 0.03, "neighbours_ang": "1 Rh at 2.561, 2 Rh at 2.576, 3 Rh at 2.654", "bader_charge_e": -0.03}, {"element": "Rh", "depth_ang": 0.55, "moved_outwards_ang": -0.1, "moved_sideways_ang": 0.01, "neighbours_ang": "2 Rh at 2.620, 2 Rh at 2.636, 2 Rh at 2.652, 2 Rh at 2.675", "bader_charge_e": -0.04}, {"element": "Rh", "depth_ang": 1.07, "moved_outwards_ang": -0.03, "moved_sideways_ang": 0.0, "neighbours_ang": "2 Rh at 2.655, 5 Rh at 2.669, 2 Rh at 2.675", "bader_charge_e": -0.04}, {"element": "Rh", "depth_ang": 1.62, "moved_outwards_ang": 0.03, "moved_sideways_ang": 0.02, "neighbours_ang": "2 Rh at 2.576, 1 Rh at 2.636, 3 Rh at 2.666, 2 Rh at 2.696, 3 Rh at 2.725", "bader_charge_e": 0.02}, {"element": "Rh", "depth_ang": 2.26, "moved_outwards_ang": -0.01, "moved_sideways_ang": 0.03, "neighbours_ang": "1 Rh at 2.561, 2 Rh at 2.620, 2 Rh at 2.656, 3 Rh at 2.689, 2 Rh at 2.696, 2 Rh at 2.726", "bader_charge_e": 0.05}], "structure": {"cell_ang": [[3.8, 0.0, 0.0], [0.0, 6.009, 0.0], [0.0, 0.0, 27.5]], "atoms_ang": ["Rh 1.900 1.828 6.405", "Rh 3.800 3.595 6.951", "Rh 5.700 5.403 7.477", "Rh 7.600 7.195 8.021", "Rh 9.500 9.041 8.664", "Rh 11.401 10.854 9.271", "Rh 13.301 12.627 9.845", "Rh 15.201 14.424 10.457", "Rh 17.101 16.229 11.050", "Rh 19.001 18.026 11.669", "Rh 20.901 19.829 12.259", "Rh 22.801 21.631 12.860", "Rh 24.701 23.434 13.460", "Rh 26.601 25.236 14.061", "Rh 28.501 27.039 14.662", "Rh 30.402 28.841 15.263", "Rh 32.302 30.644 15.853", "Rh 34.202 32.441 16.472", "Rh 36.102 34.246 17.065", "Rh 38.002 36.043 17.676", "Rh 39.902 37.816 18.250", "Rh 41.802 39.629 18.857", "Rh 43.702 41.475 19.500", "Rh 45.602 43.267 20.045", "Rh 47.502 45.075 20.571", "Rh 49.403 46.842 21.117"]}}, "notes_on_the_results": {"doubts": ["From either of two starts, a single point for PBEsol's value kept under half the moments of the state that it repeats, so it may be another magnetic state's.", "From either of two starts, a single point for RPBE's value kept under half the moments of the state that it repeats, so it may be another magnetic state's.", "r²SCAN gave the host's atoms at the faces moments of up to 0.96 μB, though the crystal isn't a magnet. It tends to overstate metals' magnetism."]}, "run_times": ["r²SCAN relaxation of the crystal, in VASP (1 atoms): 168 s on 16 vCPUs (AMD EPYC).", "a search of cuts and their faces on the learned potential PET-MAD (26 atoms): 128 s on 16 vCPUs (AMD EPYC).", "r²SCAN relaxation of a slab, in VASP (26 atoms): 5,021 s on 32 vCPUs (AMD EPYC).", "r²SCAN trial of moments, in VASP (26 atoms): 4,914 s on 32 vCPUs (AMD EPYC).", "r²SCAN relaxation of a slab, from a shake, in VASP (26 atoms): 4,411 s on 32 vCPUs (AMD EPYC).", "r²SCAN single point of the closed cell, in VASP (26 atoms): 3,171 s on 32 vCPUs (AMD EPYC).", "r²SCAN single point of a slab, in VASP, 2 runs (26 atoms): 2,207 to 8,900 s each on 32 vCPUs (Intel Xeon).", "r²SCAN single point of a partly opened cut, in VASP, 11 runs (26 atoms): 2,993 to 16,804 s each on 32 vCPUs (AMD EPYC, Intel Xeon).", "PBEsol relaxation of the crystal, in VASP (1 atoms): 27 s on 16 vCPUs (AMD EPYC).", "PBEsol single point of the closed cell, in VASP (26 atoms): 1,358 s on 32 vCPUs (Intel Xeon).", "PBEsol single point of a slab, in VASP, 3 runs (26 atoms): 1,740 to 6,599 s each on 32 vCPUs (Intel Xeon).", "PBEsol single point of a partly opened cut, in VASP (26 atoms): 1,702 s on 32 vCPUs (Intel Xeon).", "RPBE relaxation of the crystal, in VASP (1 atoms): 35 s on 16 vCPUs (AMD EPYC).", "RPBE single point of the closed cell, in VASP (26 atoms): 1,221 s on 32 vCPUs (Intel Xeon).", "RPBE single point of a slab, in VASP, 3 runs (26 atoms): 1,858 to 5,476 s each on 32 vCPUs (Intel Xeon).", "RPBE single point of a partly opened cut, in VASP (26 atoms): 3,187 s on 32 vCPUs (AMD EPYC).", "r²SCAN+rVV10 single point of the closed cell, in VASP (26 atoms): 4,233 s on 32 vCPUs (AMD EPYC).", "r²SCAN+rVV10 single point of a slab, in VASP, 2 runs (26 atoms): 2,008 to 8,227 s each on 32 vCPUs (AMD EPYC).", "r²SCAN+rVV10 single point of a partly opened cut, in VASP (26 atoms): 2,850 s on 32 vCPUs (AMD EPYC).", "a search of faces in a wider cell on the learned potential PET-MAD, 3 runs (52 atoms): 266 to 365 s each on 16 vCPUs (AMD EPYC).", "r²SCAN phonons and stiffness of the unstrained crystal, in VASP (32 atoms): 3,901 s on 32 vCPUs (AMD EPYC)."]}